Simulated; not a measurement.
{"material": "amorphous SiO₂/largely crystalline HfO₂ with an oxide layer of 50% Pa and 50% Ti, at 3.6×10¹⁴ cations/cm²", "family": "thinner and thicker dipole layers between amorphous silica and largely crystalline hafnia", "design": {"dopant": "Pa", "codopant": "Ti", "share": 50, "cations": 4}, "added_cations_1e14_per_cm2": {"Pa": 1.81, "Ti": 1.81}, "method": "Learned potentials made this structure. NEP89 quenched the two films, and PET-MAD relaxed them, and then, with every mass set to 25 u, melted the middle of the stack at 5000 K, held it at 3200 K for 4.5 ps, cooled it to 1400 K in 9 ps and then to 100 K, and relaxed it. r²SCAN at 500 eV (PAW, Γ point, dipole correction) then relaxed it for up to 12 steps, towards 0.12 eV/Å. Atoms tagged 0 stayed where the potentials put them, and those tagged 2 moved as one body. The undoped stacks' and crystalline oxides' values were calculated beforehand in the DFT code, with the same PAW files. A threshold shift is the vacuum step of a blank, which is the same stack with a layer of HfO₂, less this stack's. The blank's layer has as many cations as this one. What HSE06 adds to the blank is taken from a blank with eight. No cell was tested for whether bonds still join the silica to the hafnia.", "check_against_measurements": "At this dose the method failed its check. With La, Al and Y, mean shifts from the blank were 0.165 V off, where predicting no shift gives 0.166, though the three came out in the measured order. From the stack with no layer, which wasn't the check's zero, they were 0.05 V off. The measured values were interpolated or scaled from other doses, and the other elements and quantities are unchecked at this one. No measured shift was compared for Pa. Measured with Ti alone, in other stacks: about +0.25 V for 1 nm of its oxide (Maeng et al., Applied Physics Letters 96, 082905, 2010).", "limits": "There is no silicon channel, gate metal or fixed charge, and the layer was put at the interface by hand. The potentials have no explicit long-range electrostatics. PET-MAD's energies favour large dipoles more than r²SCAN's do, so it probably exaggerates differences between layers. The slab's free faces can set its gap. The melt's height is fixed by an assumed volume for each oxide, which the added thickness mostly repeats.", "note": "This is one small glass. Its step scatters from glass to glass by 0.6 to 1.2 V, depending on the layer, so only the mean of many is a prediction. A state's shares are as the DFT code divides it among the atoms, and another division would give other shares.", "zero_of_the_shifts": "The blank only adds HfO₂ to HfO₂, which should shift nothing, yet its vacuum step lies 0.21 ± 0.05 V from that of the stack with no layer, for an unknown cause. So the zero of these shifts is unsure by about that much, and those from the blank were mostly more negative than the measured ones. This layer's mean shift is negative from the blank and positive from the stack with no layer, so the calculation doesn't show which way it moves a threshold.", "threshold_shift_of_all_cells_V": {"mean": -0.113, "standard_error": 0.058, "cells": 128, "mean_from_the_stack_with_no_layer": 0.1}, "r2SCAN": {"vacuum_step_hafnia_less_silica_eV": -1.691, "slab_gap_eV": 2.81, "highest_filled_state_shares": {"O": 0.94, "Si": 0.0, "Hf": 0.06, "Ti": 0.0, "Pa": 0.0}, "lowest_empty_state_shares": {"O": 0.12, "Si": 0.0, "Hf": 0.02, "Ti": 0.02, "Pa": 0.84}, "threshold_shift_V": 0.468, "largest_force_left_eV_per_angstrom": 0.1, "dopants": {"Pa": {"effective_coordination_number": 5.81, "oxygen_bond_angstrom": 2.198, "share_of_its_oxygens_on_Si": 0.31, "share_of_its_oxygens_on_Hf": 0.69}, "Ti": {"effective_coordination_number": 4.39, "oxygen_bond_angstrom": 1.836, "share_of_its_oxygens_on_Si": 0.5, "share_of_its_oxygens_on_Hf": 0.38}}, "Si_O_Si_bridges": 42, "oxygens_on_one_Si": 12, "O_O_bonds": 0}, "structure_from_the_learned_potentials": {"cell_angstrom": [10.5, 10.5, 28.0], "elements": "O O Si O Si O Si O O O O Si O Si O O Si O O O O O O Si O O O O Si O O O Si Si Si O O Si O O Si O Si O O Si Si O O Si O Si Si O Si Si O O O O O O O O O O O Si O O Si Si Hf O O Hf O Hf Hf O O O O O O Hf O Hf O O O O O Hf Hf O Hf Hf O O Hf Hf O O Hf Hf Hf O O Hf O Hf O O O O O O Hf Hf O O O Hf O Hf O O O O O O O O O O O O Hf O O O Hf Hf Ti O O Ti Pa O O O O O O O Pa", "tags": "1110001100010010101011111100111101111010010011000101000010111001101101012222221122122222112122221221112112112121112222121212112111211111211211211111111111111", "positions_angstrom": [[6.94, 2.558, 10.344], [2.935, 5.56, 10.061], [9.394, 6.388, 14.044], [10.055, 2.446, 9.04], [4.059, 4.326, 6.09], [10.076, 6.903, 7.882], [1.519, 6.035, 10.71], [5.944, 0.04, 10.45], [9.13, 8.247, 6.003], [6.52, 6.773, 7.845], [8.006, 0.011, 5.935], [4.835, 9.329, 10.457], [5.602, 4.932, 6.024], [1.937, 6.441, 5.782], [1.16, 7.373, 9.84], [5.473, 0.71, 6.673], [5.354, 8.033, 13.03], [7.048, 4.171, 8.077], [6.298, 9.13, 13.778], [9.766, 10.467, 7.788], [9.279, 0.436, 10.283], [5.409, 8.035, 9.721], [3.567, 9.744, 9.572], [2.852, 0.679, 9.443], [4.889, 3.957, 9.661], [8.857, 6.284, 12.443], [3.003, 5.303, 5.244], [2.064, 6.485, 7.408], [0.191, 0.73, 11.067], [7.704, 0.826, 12.255], [2.081, 3.276, 9.328], [1.674, 6.447, 12.248], [3.913, 1.186, 6.517], [7.603, 6.49, 11.376], [6.517, 3.978, 9.648], [4.46, 8.904, 11.962], [8.101, 6.046, 14.943], [9.46, 9.825, 6.298], [7.171, 5.108, 10.616], [7.665, 1.368, 8.13], [1.809, 9.397, 6.04], [7.874, 7.551, 10.094], [6.841, 5.403, 7.022], [6.835, 9.361, 8.049], [6.339, 7.008, 12.25], [0.598, 3.266, 10.023], [6.793, 7.977, 8.904], [0.389, 10.054, 5.514], [3.007, 0.001, 5.807], [3.769, 1.955, 12.046], [3.948, 2.685, 5.798], [3.374, 4.299, 9.158], [1.074, 7.456, 8.243], [0.328, 6.162, 5.477], [9.141, 1.09, 8.804], [9.542, 6.713, 6.355], [2.876, 0.927, 12.88], [3.537, 4.511, 7.571], [3.619, 1.653, 10.488], [5.36, 1.735, 12.383], [0.396, 4.835, 10.432], [3.166, 1.264, 7.962], [1.465, 8.93, 7.602], [2.783, 4.986, 14.542], [1.346, 0.393, 9.955], [2.218, 7.992, 5.278], [0.891, 0.371, 15.36], [6.506, 1.315, 11.282], [8.254, 5.712, 6.242], [0.47, 2.326, 11.365], [6.946, 0.243, 7.179], [3.798, 3.892, 14.001], [9.731, 8.936, 22.318], [2.727, 2.438, 20.75], [7.976, 4.842, 22.745], [7.98, 1.028, 21.23], [9.725, 2.44, 20.747], [4.478, 1.028, 21.233], [5.657, 2.508, 15.52], [7.987, 1.731, 19.014], [2.728, 7.686, 20.733], [0.979, 10.08, 22.75], [2.143, 6.721, 16.682], [7.982, 10.084, 22.751], [9.729, 5.159, 20.93], [6.23, 8.937, 22.322], [6.228, 10.413, 20.941], [0.981, 6.274, 21.213], [6.016, 1.425, 17.303], [1.21, 3.76, 18.056], [4.476, 10.084, 22.756], [8.023, 9.186, 18.861], [9.734, 7.686, 20.73], [2.73, 3.692, 22.331], [6.228, 3.695, 22.326], [7.977, 2.398, 22.702], [4.471, 10.46, 17.466], [9.727, 3.693, 22.329], [9.73, 10.413, 20.934], [4.332, 3.797, 18.458], [2.858, 0.518, 14.787], [7.745, 5.599, 16.85], [4.48, 2.396, 22.706], [0.915, 6.425, 18.977], [6.154, 7.83, 18.619], [0.979, 1.027, 21.229], [9.701, 7.964, 18.657], [6.289, 9.407, 17.076], [0.979, 7.638, 22.689], [1.05, 10.489, 17.454], [0.979, 4.836, 22.747], [0.567, 5.481, 17.076], [8.841, 9.998, 14.729], [9.556, 6.776, 17.056], [6.229, 5.16, 20.925], [7.982, 7.644, 22.684], [6.224, 2.439, 20.746], [2.731, 5.157, 20.933], [2.761, 7.724, 18.483], [7.98, 6.277, 21.211], [4.417, 9.009, 18.825], [4.48, 4.841, 22.747], [1.075, 8.982, 18.844], [2.729, 8.935, 22.321], [0.147, 5.572, 14.836], [6.023, 2.825, 18.696], [0.975, 2.393, 22.703], [6.64, 3.796, 16.944], [7.926, 6.537, 19.051], [2.768, 1.325, 17.143], [6.231, 7.69, 20.732], [2.025, 9.1, 14.117], [4.47, 1.293, 19.151], [0.982, 1.324, 19.105], [7.234, 1.484, 14.992], [3.568, 2.546, 14.931], [4.483, 7.643, 22.684], [3.445, 3.496, 12.455], [9.85, 2.697, 18.621], [2.729, 10.411, 20.937], [10.211, 7.84, 14.033], [2.76, 9.36, 16.916], [4.48, 6.276, 21.212], [2.772, 2.654, 18.659], [0.116, 9.664, 14.081], [0.139, 10.39, 12.44], [9.269, 4.298, 17.633], [7.385, 0.057, 13.843], [8.039, 0.078, 17.145], [9.835, 9.367, 17.091], [4.406, 6.589, 19.121], [9.783, 1.391, 17.147], [4.717, 0.383, 15.432], [4.281, 7.321, 13.99], [6.198, 6.723, 17.036], [5.368, 4.097, 14.323], [2.178, 6.962, 14.289]]}, "structure_after_r2SCAN": {"cell_angstrom": [10.5, 10.5, 28.0], "elements": "O O Si O Si O Si O O O O Si O Si O O Si O O O O O O Si O O O O Si O O O Si Si Si O O Si O O Si O Si O O Si Si O O Si O Si Si O Si Si O O O O O O O O O O O Si O O Si Si Hf O O Hf O Hf Hf O O O O O O Hf O Hf O O O O O Hf Hf O Hf Hf O O Hf Hf O O Hf Hf Hf O O Hf O Hf O O O O O O Hf Hf O O O Hf O Hf O O O O O O O O O O O O Hf O O O Hf Hf Ti O O Ti Pa O O O O O O O Pa", "tags": "1110001100010010101011111100111101111010010011000101000010111001101101012222221122122222112122221221112112112121112222121212112111211111211211211111111111111", "positions_angstrom": [[6.869, 2.565, 10.337], [2.904, 5.573, 10.071], [9.23, 6.394, 14.014], [10.055, 2.446, 9.04], [4.059, 4.326, 6.09], [10.076, 6.903, 7.882], [1.48, 6.047, 10.703], [5.892, 0.04, 10.442], [9.13, 8.247, 6.003], [6.52, 6.773, 7.845], [8.006, 0.011, 5.935], [4.795, 9.32, 10.407], [5.602, 4.932, 6.024], [1.937, 6.441, 5.782], [1.143, 7.389, 9.84], [5.473, 0.71, 6.673], [5.23, 8.035, 12.986], [7.048, 4.171, 8.077], [6.132, 9.138, 13.77], [9.766, 10.467, 7.788], [9.252, 0.438, 10.278], [5.395, 8.028, 9.697], [3.54, 9.72, 9.507], [2.829, 0.655, 9.418], [4.852, 3.968, 9.658], [8.773, 6.268, 12.412], [3.003, 5.303, 5.244], [2.064, 6.485, 7.408], [0.17, 0.742, 11.038], [7.623, 0.868, 12.24], [2.062, 3.29, 9.324], [1.587, 6.469, 12.25], [3.913, 1.186, 6.517], [7.521, 6.501, 11.359], [6.474, 3.986, 9.631], [4.371, 8.9, 11.897], [7.882, 6.101, 14.85], [9.46, 9.825, 6.298], [7.104, 5.123, 10.6], [7.665, 1.368, 8.13], [1.809, 9.397, 6.04], [7.85, 7.566, 10.108], [6.841, 5.403, 7.022], [6.835, 9.361, 8.049], [6.256, 7.024, 12.238], [0.584, 3.277, 10.021], [6.793, 7.977, 8.904], [0.389, 10.054, 5.514], [3.007, 0.001, 5.807], [3.674, 1.966, 12.012], [3.948, 2.685, 5.798], [3.346, 4.318, 9.156], [1.074, 7.456, 8.243], [0.328, 6.162, 5.477], [9.141, 1.09, 8.804], [9.542, 6.713, 6.355], [2.725, 0.98, 12.834], [3.537, 4.511, 7.571], [3.598, 1.627, 10.461], [5.262, 1.729, 12.391], [0.369, 4.843, 10.43], [3.166, 1.264, 7.962], [1.465, 8.93, 7.602], [2.656, 5.084, 14.451], [1.325, 0.384, 9.941], [2.218, 7.992, 5.278], [0.568, 0.456, 15.282], [6.415, 1.333, 11.267], [8.254, 5.712, 6.242], [0.457, 2.33, 11.36], [6.946, 0.243, 7.179], [3.645, 3.976, 13.893], [9.312, 9.144, 22.235], [2.308, 2.647, 20.666], [7.557, 5.051, 22.662], [7.561, 1.236, 21.147], [9.306, 2.649, 20.663], [4.059, 1.236, 21.15], [5.422, 2.542, 15.414], [7.595, 1.858, 18.919], [2.309, 7.894, 20.65], [0.56, 10.288, 22.667], [1.809, 6.834, 16.614], [7.563, 10.293, 22.668], [9.31, 5.367, 20.847], [5.811, 9.145, 22.239], [5.809, 10.621, 20.858], [0.562, 6.482, 21.13], [5.624, 1.564, 17.246], [0.816, 3.897, 17.972], [4.057, 10.292, 22.672], [7.627, 9.329, 18.799], [9.315, 7.895, 20.647], [2.311, 3.9, 22.248], [5.81, 3.903, 22.243], [7.558, 2.607, 22.619], [4.082, 10.593, 17.43], [9.308, 3.901, 22.245], [9.312, 10.621, 20.851], [3.937, 3.951, 18.329], [2.552, 0.661, 14.747], [7.39, 5.735, 16.74], [4.061, 2.605, 22.623], [0.517, 6.604, 18.906], [5.755, 7.956, 18.518], [0.56, 1.236, 21.145], [9.314, 8.111, 18.572], [5.885, 9.547, 17.073], [0.56, 7.846, 22.606], [0.646, 10.644, 17.382], [0.56, 5.045, 22.663], [0.204, 5.62, 17.013], [8.661, 9.966, 14.617], [9.191, 6.922, 16.966], [5.81, 5.368, 20.842], [7.563, 7.852, 22.601], [5.805, 2.647, 20.663], [2.312, 5.365, 20.849], [2.359, 7.899, 18.419], [7.561, 6.485, 21.128], [4.024, 9.167, 18.796], [4.062, 5.049, 22.664], [0.663, 9.155, 18.782], [2.31, 9.143, 22.238], [-0.064, 5.571, 14.847], [5.618, 3.003, 18.601], [0.556, 2.602, 22.62], [6.313, 3.903, 16.846], [7.519, 6.689, 18.965], [2.377, 1.474, 17.03], [5.812, 7.898, 20.649], [1.846, 9.172, 14.131], [4.057, 1.472, 19.072], [0.599, 1.495, 19.023], [6.989, 1.391, 15.066], [3.359, 2.658, 14.85], [4.064, 7.852, 22.601], [3.334, 3.522, 12.359], [9.469, 2.854, 18.533], [2.31, 10.62, 20.854], [10.094, 7.826, 14.02], [2.372, 9.496, 16.903], [4.061, 6.484, 21.128], [2.387, 2.802, 18.559], [-0.061, 9.675, 14.026], [0.073, 10.384, 12.394], [8.892, 4.462, 17.575], [7.224, 0.061, 13.79], [7.638, 0.234, 17.146], [9.421, 9.534, 17.054], [4.005, 6.748, 19.024], [9.408, 1.54, 17.075], [4.379, 0.45, 15.387], [4.116, 7.345, 13.922], [5.85, 6.864, 16.908], [5.221, 4.132, 14.211], [2.024, 7.036, 14.27]]}, "run_times": ["melt and quench of 2 cells with the learned potential PET-MAD, 64 runs (157 atoms): 2,881 to 5,072 s each on 4 vCPUs (AMD EPYC, Intel Xeon).", "r²SCAN relaxation, 128 runs (157 atoms): 194 to 1,286 s each on 16 vCPUs (AMD EPYC, Intel Xeon).", "HSE06 single point, 4 runs (157 atoms): 409 to 692 s each on 16 vCPUs (AMD EPYC)."]}